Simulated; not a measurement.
{"formula": "Ca3Cu2O4F2", "space_group": "I4/mmm", "property": "relaxed structure and formation energy", "method": {"name": "r²SCAN", "program": "dft", "known_error": "On oxides and halides in our tests, it missed measured formation enthalpies by 0.07 eV per atom and volumes by 1% on average. Its competing phases and elements may have used any of our builds. Put on one zero, their energies agreed within 0.13 meV per atom in nine of ten, but about one magnetic run in fifty ended in another state."}, "notes": ["A learned potential took the relaxation's first steps, and DFT finished it. No distortion of lower symmetry was looked for, except any that an order of spins or orbitals brings, so the crystal may be unstable against one.", "The hull is built from a list of measured and predicted phases of these elements, in the same method. Most of those were relaxed by a learned potential and then loosely by DFT, which in a few left the potential's cell as it was.", "In our tests the cohesive energies of 22 transition metals missed by 0.4 eV per atom on average, and a compound carries its elements' errors in proportion.", "A label such as Ca1 counts that element's sites, in the structure's order.", "The formation energy is relative to fcc Ca, fcc Cu, O₂ molecules and F₂ molecules.", "Our list of phases has no other structure of this formula, so none was compared.", "Its gap is called direct or indirect in the zone of the magnetic cell, which is twice as large as the crystal's primitive cell and folds its bands.", "r²SCAN can choose the wrong magnetic order, or give one to a crystal that really has none."], "caution": "Some of these results are doubtful; see the notes after them.", "structure": {"cell": {"a": 3.808, "c": 18.622}, "sites": [["Ca", "2a", 0, 0, 0], ["Ca", "4e", 0, 0, 0.1671], ["Cu", "4e", 0, 0, 0.4179], ["O", "8g", 0, 0.5, 0.086], ["F", "4e", 0, 0, 0.2876]], "relaxed_in": "r²SCAN", "before_relaxation": {"source": "a calculated one from the Open Quantum Materials Database", "space_group": "I4/mmm", "cell": {"a": 3.789, "c": 18.517}, "sites": [["Ca", "2a", 0, 0, 0], ["Ca", "4e", 0, 0, 0.1674], ["Cu", "4e", 0, 0, 0.4183], ["O", "8g", 0, 0.5, 0.0857], ["F", "4e", 0, 0, 0.2874]]}}, "values": {"formation_energy_eV_per_atom": -2.552, "energy_above_hull_meV_per_atom": 68, "cohesive_energy_eV_per_atom": 5.02, "band_gap_eV": 0.51, "gap_is_direct": false, "least_direct_gap_eV": 1.34, "density_g_per_cm3": 4.3, "volume_Å3_per_atom": 12.27, "magnetic_order": "antiferromagnetic", "kind_of_order_is_decided_in_this_method": true, "net_moment_μB_per_formula_unit": 0.0, "dimensions_of_bonding": 3, "is_polar": false, "nearest_neighbours_Å": {"Cu–O": 1.91, "Ca–F": 2.24, "Ca–O": 2.43}, "neighbours": {"Ca1": "8 O at 2.49 Å [CaO₈ cube]", "Ca2": "5 F (1 at 2.24 and 4 at 2.82 Å) and 4 O at 2.43 Å", "Cu": "4 O at 1.91 Å and 1 F at 2.43 Å [CuO₄ square]", "O": "2 Cu at 1.91 Å (176° apart) and 4 Ca (2 at 2.43 and 2 at 2.49 Å)", "F": "5 Ca (1 at 2.24 and 4 at 2.82 Å) and 1 Cu at 2.43 Å"}, "shortest_distances_of_other_pairs_Å": {"Cu–Cu": 3.06, "Ca–Cu": 3.1, "Ca–Ca": 3.11}, "lowest_mixture_of_other_formulas": [{"formula": "Ca2CuO3", "space_group": "Immm", "share_of_atoms": 0.436, "formation_energy_eV_per_atom": -2.418, "structure_is_from": "the Materials Project"}, {"formula": "CaCu3O4", "space_group": "Pm-3n", "share_of_atoms": 0.291, "formation_energy_eV_per_atom": -1.402, "structure_is_from": "the Materials Project"}, {"formula": "CaF2", "space_group": "Fm-3m", "share_of_atoms": 0.273, "formation_energy_eV_per_atom": -4.245, "structure_is_from": "the Materials Project"}], "energy_above_that_mixture_meV_per_atom": 68}, "notes_on_the_results": {"notes": ["Through its 8 O, Ca1 shares faces with 2 Ca, edges with 4 Ca and 8 Cu, and corners with 8 Ca. Through its 4 O and 5 F, Ca2 shares faces with 5 Ca and 4 Cu, edges with 4 Ca, and corners with 8 Ca and 1 Cu. Through its 4 O and 1 F, Cu shares faces with 4 Ca, edges with 4 Ca, and corners with 1 Ca and 4 Cu (Cu–O–Cu 176°).", "Without a U, the gap in r²SCAN of a compound with moments on an open d shell can be several times too narrow."]}, "run_times": {"relaxation_and_ground_state": ["The learned potential PET-MAD, first guess at the structure, which DFT may not use (11 atoms): 11 s on 4 vCPUs (AMD EPYC).", "r²SCAN single point, 11 runs: from 6 s (11 atoms, 128 k-points, light settings) to 23 s (22 atoms, 64 k-points, spin-polarised, light settings) on 4 vCPUs (AMD EPYC), summing to 2.3 min.", "r²SCAN single point, 2 runs (22 atoms, 100 k-points, spin-polarised, light settings): 10 s each on 16 vCPUs (AMD EPYC).", "r²SCAN relaxation, 7 runs: from 10 s (11 atoms, 675 k-points, 4 steps) to 24 s (22 atoms, 144 k-points, spin-polarised, 6 steps) on 16 vCPUs (AMD EPYC), summing to 2.0 min.", "r²SCAN single point with band energies, 2 runs (22 atoms, 144 k-points, spin-polarised): 24 s (bands at 52 k-points) and 33 s (bands at 99 k-points) on 16 vCPUs (AMD EPYC).", "Together these used 62 vCPU-minutes."]}}